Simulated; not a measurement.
{"formula": "Zr6Rh2N", "space_group": "C2/m", "property": "surface energy and work function", "of": {"face": "(2 0 -1)", "termination": "Zr, with ZrRh at 0.75 Å beneath it as cut"}, "method": {"name": "r²SCAN on a slab", "program": "dft", "known_error": "In our r²SCAN tests, work functions were 0.2 eV too low on average and up to 0.7 (37 faces of 16 crystals), and five elements' mean surface energies within 21% of measurement; compounds' are untested."}, "notes": ["The surface stress is rough: in our test on one face of a metal, it went from 0.8 to 1.9 N/m with the mesh and the thickness.", "The cut breaks 19.7 Zr–Zr (3.13 to 3.42 Å) and 16.9 Zr–Rh (2.77 to 3.28 Å) bonds per nm², for the two new faces together.", "The slab is bare and stoichiometric. A learned potential (PET-OMat) chose its cut and starting positions, from which r²SCAN relaxed it. A reconstruction may have been missed, and no other thickness was tried."], "values": {"surface_energy_J_per_m2": 1.81, "work_function_eV": 3.91, "tensile_surface_stress_averaged_over_directions_N_per_m": 2.3, "outer_atoms_move_out_from_slab_middle_A": {"Zr": -0.08}}, "structure": {"cell": {"a": 11.229, "b": 3.344, "c": 9.028, "beta": 90.09}, "sites": [["Zr", "4i", 0.0649, 0, 0.7642], ["Zr", "4i", 0.3679, 0, 0.5557], ["Zr", "4i", 0.3688, 0, 0.9406], ["Rh", "4i", 0.2404, 0, 0.2667], ["N", "2a", 0, 0, 0]], "relaxed_in": "r²SCAN", "starting_structure": "a calculated one from the Alexandria database", "slab": {"atoms": 27, "thickness_A": 14.3, "surface_cell": {"a": 3.34, "b": 10.75, "gamma": 81.1}}}, "ground_state": {"method": "r²SCAN", "program": "dft", "energy_above_hull_meV_per_atom": 10, "magnetic_order": "none"}, "run_times": {"this_property": ["The learned potential PET-OMat, first guess at the structure, which DFT may not use (9 atoms): 10 s on 4 vCPUs (AMD EPYC).", "The learned potential PET-OMat, screening and relaxations of candidate slabs, 3 runs (at most 112 atoms): from 44 s (1 face) to 3.6 min (14 faces) on 16 vCPUs, summing to 5.2 min.", "r²SCAN relaxation in a fixed cell, 3 runs (cell with vacuum): from 19 s (18 atoms, 121 k-points, 6 steps) to 2.1 min (27 atoms, 44 k-points, 6 steps) on 16 vCPUs, summing to 3.4 min.", "r²SCAN single point, 6 runs: from 34 s (9 atoms, 1,360 k-points) to 66 s (27 atoms, 102 k-points, cell with vacuum) on 16 vCPUs (Intel Xeon), summing to 5.1 min.", "Together these used 3.7 vCPU-hours.", "These runs were for 3 cuts of its faces together."]}}